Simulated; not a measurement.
{"formula": "UO2Br2·3H2O", "space_group": "P2_1/c", "property": "Bader charges", "method": {"name": "r²SCAN+rVV10, with Bader's analysis of the density", "program": "our DFT code", "known_error": "In our tests on over 100 crystals, our DFT code's and VASP's mean charges of an element differed by 0.01 e in the median, and by about 0.3 e at most, in perchlorates, where our DFT code's match a calculation with all the electrons."}, "notes": ["Sites are numbered by element in the order of the structure's list, and are given only where an element's atoms differ by 0.05 e or more.", "A Bader charge is not an oxidation state: in a salt it's usually smaller, and in an alloy it also counts how the atoms share the space.", "Our own script averages the atoms' charges, and gives any maximum of the density on a bond between two like atoms of a non-metal or metalloid to those atoms.", "The values leave out spin–orbit coupling.", "The remaining notes are on the crystal's structure and ground state.", "Where empty 5f levels set the gap, that in r²SCAN+rVV10 can be far narrower than a hybrid functional's, and we haven't tested it against measurement.", "With spin–orbit coupling a gap in r²SCAN+rVV10 is usually too narrow, so it needn't be nearer the real one than the gap without."], "values": {"mean_charges_e": {"U": 3.0, "O": -1.1, "H": 0.63, "Br": -0.62}, "charges_of_unlike_sites_e": {"O1": -0.9, "O2": -1.22, "O3": -1.23, "O4": -1.24, "O5": -0.93}, "mean_basin_volumes_Å3": {"U": 15.5, "O": 17.2, "H": 2.1, "Br": 38.5}}, "structure": {"cell": {"a": 9.508, "b": 6.407, "c": 12.785, "beta": 91.19}, "sites": [["U", "4e", 0.244, 0.0869, 0.4198], ["O", "4e", 0.0913, 0.2354, 0.4422], ["O", "4e", 0.1423, 0.7364, 0.4166], ["O", "4e", 0.2038, 0.559, 0.095], ["O", "4e", 0.3626, 0.2173, 0.0536], ["O", "4e", 0.4004, 0.56, 0.9038], ["H", "4e", 0.0466, 0.7001, 0.3949], ["H", "4e", 0.2039, 0.6343, 0.383], ["H", "4e", 0.1643, 0.6965, 0.1073], ["H", "4e", 0.2523, -0.016, 0.6596], ["H", "4e", 0.3126, 0.1403, 0.1077], ["H", "4e", 0.4535, 0.2635, 0.0822], ["Br", "4e", 0.1369, 0.0185, 0.2071], ["Br", "4e", 0.373, 0.0704, 0.8102]], "relaxed_in": "r²SCAN+rVV10", "starting_structure": "a measured one from the Crystallography Open Database"}, "ground_state": {"method": "r²SCAN+rVV10", "program": "our DFT code", "energy_above_hull_meV_per_atom": 0, "magnetic_order": "none"}, "run_times": {"this_property": ["Our DFT code, r²SCAN+rVV10 single point with Bader charges (56 atoms, 48 k-points): 68 s on 16 vCPUs (Intel Xeon)."]}}